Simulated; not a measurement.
{"formula": "Rh2CuB", "space_group": "Cmcm", "property": "Bader charges", "method": {"name": "r²SCAN, with Bader's analysis of the density", "program": "our DFT code", "known_error": "In our tests on over 100 crystals, our DFT code's and VASP's mean charges of an element differed by 0.01 e in the median, and by about 0.3 e at most, in perchlorates, where our DFT code's match a calculation with all the electrons."}, "notes": ["A Bader charge is not an oxidation state: in a salt it's usually smaller, and in an alloy it also counts how the atoms share the space.", "Our own script averages the atoms' charges, and gives any maximum of the density on a bond between two like atoms of a non-metal or metalloid to those atoms.", "Electrons between the atoms, as in an electride, count as an atom's unless the density has a maximum there."], "structure": {"cell": {"a": 2.871, "b": 11.455, "c": 5.616}, "sites": [["Rh", "8f", 0, 0.1476, 0.0053], ["Cu", "4c", 0, 0.4991, 0.25], ["B", "4c", 0, 0.2919, 0.25]], "relaxed_in": "r²SCAN", "starting_structure": "a calculated one from the Alexandria database"}, "values": {"mean_charges_e": {"Rh": -0.18, "Cu": 0.17, "B": 0.18}, "mean_basin_volumes_Å3": {"Rh": 14.4, "Cu": 11.0, "B": 6.4}}, "ground_state": {"method": "r²SCAN", "program": "our DFT code", "energy_above_hull_meV_per_atom": 0, "magnetic_order": "none"}, "run_times": {"this_property": ["Our DFT code, r²SCAN single point with Bader charges (8 atoms, 1,120 k-points): 44 s on 4 vCPUs (AMD EPYC)."]}}